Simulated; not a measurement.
{"material": "amorphous SiO₂/largely crystalline HfO₂ with an oxide layer of 75% Ce and 25% Dy", "family": "dipole layers between amorphous silica and largely crystalline hafnia", "design": {"dopant": "Ce", "codopant": "Dy", "share": 25}, "added_cations_1e14_per_cm2": {"Ce": 5.44, "Dy": 1.81}, "method": "Learned potentials made this structure. NEP89 quenched the two films, and PET-MAD relaxed them, and then, with every mass set to 25 u, melted the middle of the stack at 5000 K, held it at 3200 K for 4.5 ps, cooled it to 1400 K in 9 ps and then to 100 K, and relaxed it. r²SCAN in our DFT code at 500 eV (PAW, Γ point, dipole correction) then relaxed it for up to 12 steps, towards 0.12 eV/Å. Atoms tagged 0 stayed where the potentials put them, and those tagged 2 moved as one body. The undoped stacks' and crystalline oxides' values were calculated beforehand in our DFT code, with the same PAW files. A threshold shift is the vacuum step of a blank, which is the same stack with a layer of HfO₂, less this stack's. The learned potential is poor for open 4f shells, so it melted Y in place of Dy, and only the DFT relaxation tells the two apart. There Dy is trivalent, with its 4f electrons held in the core, so their levels are left out of the gap.", "check_against_measurements": "This method missed its check: for six elements, differences between mean shifts were 0.32 V off, where 0.25 was allowed and predicting no change gives 0.44. That supports a large change's direction, and not its size. The other quantities are unchecked. No measured shift was compared for Ce. Measured with Dy alone, in other stacks: about −0.25 V from a 1 nm cap, of which an unknown share reached the interface (Van Elshocht et al., Journal of Vacuum Science and Technology B 27, 209, 2009).", "limits": "There is no silicon channel, gate metal or fixed charge, and the layer was put at the interface by hand. The potentials have no explicit long-range electrostatics. PET-MAD's energies favour large dipoles more than r²SCAN's do, so it probably exaggerates differences between layers. The slab's free faces can set its gap. The melt's height is fixed by an assumed volume for each oxide, which the added thickness mostly repeats.", "note": "This is one small glass. Its step scatters from glass to glass by 0.6 to 1.2 V, depending on the layer, so only the mean of many is a prediction. A state's shares are as our DFT code divides it among the atoms, and another division would give other shares.", "caution": "Some of these results are doubtful; see the notes after them.", "zero_of_the_shifts": "The blank only adds HfO₂ to HfO₂, which should shift nothing, yet its vacuum step lies 0.26 ± 0.05 V from that of the stack with no layer, for an unknown cause. So the zero of these shifts is unsure by about that much, and those from the blank were mostly more negative than the measured ones.", "threshold_shift_of_all_cells_V": {"mean": -0.391, "standard_error": 0.057, "cells": 126, "mean_from_the_stack_with_no_layer": -0.13}, "r2SCAN": {"vacuum_step_hafnia_less_silica_eV": -1.327, "slab_gap_eV": 1.528, "highest_filled_state_shares": {"O": 0.9, "Si": 0.0, "Hf": 0.03, "Dy": 0.0, "Ce": 0.07}, "lowest_empty_state_shares": {"O": 0.04, "Si": 0.0, "Hf": 0.0, "Dy": 0.0, "Ce": 0.96}, "threshold_shift_V": 0.237, "largest_force_left_eV_per_angstrom": 0.088, "dopants": {"Ce": {"effective_coordination_number": 5.22, "oxygen_bond_angstrom": 2.239, "share_of_its_oxygens_on_Si": 0.24, "share_of_its_oxygens_on_Hf": 0.72}, "Dy": {"effective_coordination_number": 6.21, "oxygen_bond_angstrom": 2.303, "share_of_its_oxygens_on_Si": 0.23, "share_of_its_oxygens_on_Hf": 0.69}}, "Si_O_Si_bridges": 43, "oxygens_on_one_Si": 10, "O_O_bonds": 0}, "structure_from_the_learned_potentials": {"cell_angstrom": [10.5, 10.5, 29.0], "elements": "O O O Si O O Si Si O O O O O O Si O O Si Si O O O Si O O Si Si Si Si O O O Si Si O O O O O O O O O Si O Si O O O O O O Si Si Si O Si O Si O Si O O Si O Si Si O O O O O O O Hf Hf O O O Hf O O O Hf O Hf Hf O O O O Hf O Hf O O Hf O Hf O Hf O O Hf O Hf O O O O O O Hf O O O O Hf Hf Hf O O O O O Hf O Hf O O O Hf Hf Hf O O Hf O Hf O O O O O Dy O O Ce O O O O O Ce O Ce O Ce O Dy O Ce O O Ce O O", "tags": "01010100010011000111100111110000001010000111001100110011100000001111001121211112211112222111111121111222212212222111221122211112121121122122112111111111111111111111111", "positions_angstrom": [[1.491, 1.993, 8.697], [2.127, 4.022, 10.115], [9.067, 2.102, 5.191], [5.106, 8.144, 11.752], [9.126, 8.83, 7.349], [2.614, 5.638, 12.071], [10.117, 4.784, 8.073], [3.852, 3.66, 6.36], [1.049, 8.034, 7.416], [4.932, 8.476, 10.159], [8.272, 7.332, 5.348], [5.706, 0.946, 7.918], [7.432, 2.469, 9.225], [0.434, 10.083, 8.972], [5.2, 6.271, 6.975], [8.322, 10.027, 5.154], [3.523, 3.583, 7.92], [0.682, 0.999, 9.717], [1.927, 4.217, 11.7], [8.672, 4.8, 13.562], [7.344, 4.888, 18.083], [2.605, 4.09, 5.448], [10.39, 8.672, 8.351], [1.428, 0.875, 11.17], [9.148, 6.168, 11.466], [8.797, 2.974, 9.92], [8.716, 8.734, 13.746], [9.276, 4.665, 12.085], [1.323, 4.971, 5.822], [8.034, 4.657, 5.545], [4.728, 7.453, 5.969], [4.507, 6.543, 8.422], [7.152, 0.854, 8.669], [3.943, 8.838, 6.265], [2.577, 7.427, 9.967], [4.949, 4.838, 6.27], [9.727, 4.34, 9.566], [9.481, 3.463, 7.369], [6.614, 1.457, 5.472], [8.233, 0.871, 7.45], [0.058, 4.29, 5.083], [6.948, 0.096, 10.046], [1.032, 1.474, 13.806], [3.875, 7.87, 9.082], [1.112, 4.947, 7.45], [1.286, 8.006, 5.803], [9.761, 1.693, 10.009], [3.928, 2.034, 10.076], [4.82, 10.1, 5.838], [6.773, 6.34, 7.236], [5.18, 7.692, 15.106], [9.96, 7.825, 9.66], [9.26, 3.594, 5.752], [5.319, 1.043, 6.328], [2.837, 2.856, 9.197], [3.524, 8.027, 12.335], [2.08, 1.396, 12.599], [9.29, 6.03, 7.433], [9.034, 8.709, 5.724], [0.013, 8.662, 5.075], [8.076, 6.075, 6.352], [2.578, 8.879, 5.414], [1.52, 6.485, 5.325], [8.101, 0.973, 5.827], [8.067, 10.084, 14.274], [2.381, 7.162, 11.566], [9.853, 7.603, 11.254], [0.852, 7.538, 11.928], [3.565, 8.89, 7.844], [4.25, 2.17, 5.932], [0.226, 7.251, 20.094], [10.15, 8.438, 14.549], [6.856, 5.486, 23.219], [8.376, 3.508, 11.4], [4.144, 5.723, 23.319], [8.622, 5.449, 19.596], [6.889, 4.227, 15.498], [10.277, 8.263, 17.646], [0.79, 2.171, 18.0], [4.261, 1.82, 23.358], [8.168, 0.371, 23.361], [7.918, 7.366, 14.145], [4.893, 8.926, 18.684], [9.566, 8.798, 19.519], [2.482, 3.835, 19.939], [6.926, 7.413, 22.532], [1.362, 3.679, 21.75], [5.223, 7.436, 23.752], [10.442, 3.603, 23.338], [4.988, 6.304, 17.864], [0.69, 10.254, 19.903], [2.768, 2.566, 18.153], [3.326, 0.586, 18.505], [0.974, 8.906, 16.059], [8.454, 1.301, 20.977], [8.784, 6.123, 16.356], [9.519, 9.194, 23.154], [6.595, 1.638, 16.802], [3.985, 5.342, 19.418], [6.175, 0.99, 19.416], [0.718, 2.215, 15.632], [7.985, 8.171, 23.925], [8.272, 6.296, 21.388], [9.135, 5.223, 22.912], [5.652, 2.07, 21.925], [9.873, 1.476, 19.311], [2.675, 2.23, 22.276], [4.855, 5.51, 21.504], [7.748, 3.818, 20.342], [2.29, 5.136, 22.756], [2.939, 0.112, 23.518], [8.444, 9.127, 21.443], [6.346, 3.992, 21.77], [10.055, 4.771, 18.425], [3.225, 9.665, 21.198], [5.319, 3.879, 19.914], [10.218, 6.883, 23.398], [4.134, 9.05, 22.988], [4.286, 9.578, 14.279], [3.086, 9.043, 19.251], [4.592, 3.77, 23.833], [5.452, 0.131, 23.478], [7.98, 3.41, 22.817], [8.591, 2.548, 18.138], [9.089, 2.256, 15.545], [6.557, 2.846, 18.69], [4.726, 2.962, 17.666], [9.346, 1.915, 22.695], [2.831, 6.961, 20.048], [0.167, 0.465, 23.306], [2.353, 8.255, 17.567], [8.694, 4.045, 16.606], [6.788, 0.23, 21.852], [5.335, 0.153, 17.757], [4.643, 0.34, 15.714], [2.838, 7.463, 23.214], [1.648, 0.334, 21.785], [2.605, 2.965, 12.453], [1.254, 6.941, 22.007], [5.759, 8.884, 21.585], [0.358, 2.006, 21.132], [10.445, 5.101, 21.3], [0.796, 8.91, 22.121], [5.659, 2.261, 13.125], [4.991, 2.732, 15.422], [5.578, 9.468, 12.569], [9.052, 8.702, 12.126], [8.376, 0.421, 16.277], [2.646, 8.797, 14.942], [3.399, 0.498, 12.939], [4.458, 4.965, 14.78], [2.748, 5.072, 17.732], [8.922, 10.433, 18.538], [5.442, 1.217, 11.493], [0.094, 4.188, 15.733], [3.571, 6.52, 15.956], [6.86, 9.374, 16.994], [0.972, 6.322, 18.123], [0.374, 4.333, 12.204], [10.069, 6.146, 14.663], [8.064, 7.388, 19.018], [6.912, 7.193, 17.178], [2.666, 2.56, 16.118], [1.31, 6.696, 15.856], [6.461, 5.658, 13.91], [5.847, 6.771, 12.109], [0.276, 0.253, 16.182]]}, "structure_after_r2SCAN": {"cell_angstrom": [10.5, 10.5, 29.0], "elements": "O O O Si O O Si Si O O O O O O Si O O Si Si O O O Si O O Si Si Si Si O O O Si Si O O O O O O O O O Si O Si O O O O O O Si Si Si O Si O Si O Si O O Si O Si Si O O O O O O O Hf Hf O O O Hf O O O Hf O Hf Hf O O O O Hf O Hf O O Hf O Hf O Hf O O Hf O Hf O O O O O O Hf O O O O Hf Hf Hf O O O O O Hf O Hf O O O Hf Hf Hf O O Hf O Hf O O O O O Dy O O Ce O O O O O Ce O Ce O Ce O Dy O Ce O O Ce O O", "tags": "01010100010011000111100111110000001010000111001100110011100000001111001121211112211112222111111121111222212212222111221122211112121121122122112111111111111111111111111", "positions_angstrom": [[1.491, 1.993, 8.697], [2.1, 4.036, 10.101], [9.067, 2.102, 5.191], [5.022, 8.157, 11.737], [9.126, 8.83, 7.349], [2.556, 5.649, 12.067], [10.117, 4.784, 8.073], [3.852, 3.66, 6.36], [1.049, 8.034, 7.416], [4.866, 8.52, 10.155], [8.272, 7.332, 5.348], [5.706, 0.946, 7.918], [7.4, 2.468, 9.223], [0.4, 10.078, 8.994], [5.2, 6.271, 6.975], [8.322, 10.027, 5.154], [3.523, 3.583, 7.92], [0.648, 1.015, 9.699], [1.863, 4.234, 11.68], [8.537, 4.902, 13.492], [7.03, 5.197, 17.88], [2.605, 4.09, 5.448], [10.39, 8.672, 8.351], [1.379, 0.898, 11.148], [9.124, 6.238, 11.463], [8.766, 2.992, 9.907], [8.659, 9.008, 13.407], [9.208, 4.714, 12.051], [1.323, 4.971, 5.822], [8.034, 4.657, 5.545], [4.728, 7.453, 5.969], [4.507, 6.543, 8.422], [7.152, 0.854, 8.669], [3.943, 8.838, 6.265], [2.549, 7.406, 9.948], [4.949, 4.838, 6.27], [9.702, 4.356, 9.562], [9.481, 3.463, 7.369], [6.614, 1.457, 5.472], [8.233, 0.871, 7.45], [0.058, 4.29, 5.083], [6.954, 0.072, 10.032], [0.89, 1.569, 13.731], [3.85, 7.862, 9.071], [1.112, 4.947, 7.45], [1.286, 8.006, 5.803], [9.725, 1.712, 9.981], [3.901, 2.036, 10.063], [4.82, 10.1, 5.838], [6.773, 6.34, 7.236], [5.08, 7.766, 15.092], [10.022, 7.715, 9.582], [9.26, 3.594, 5.752], [5.319, 1.043, 6.328], [2.819, 2.866, 9.19], [3.444, 8.053, 12.33], [1.986, 1.441, 12.573], [9.29, 6.03, 7.433], [9.034, 8.709, 5.724], [0.013, 8.662, 5.075], [8.076, 6.075, 6.352], [2.578, 8.879, 5.414], [1.52, 6.485, 5.325], [8.101, 0.973, 5.827], [7.961, 10.354, 13.875], [2.332, 7.164, 11.544], [9.858, 7.642, 11.172], [0.815, 7.554, 11.926], [3.565, 8.89, 7.844], [4.25, 2.17, 5.932], [-0.109, 7.571, 19.917], [9.994, 8.731, 14.377], [6.566, 5.806, 23.012], [8.324, 3.541, 11.372], [3.854, 6.043, 23.111], [8.339, 5.772, 19.377], [6.637, 4.177, 15.28], [9.981, 8.493, 17.434], [0.587, 2.458, 17.798], [3.971, 2.14, 23.151], [7.878, 0.691, 23.153], [7.86, 7.628, 13.66], [4.76, 9.185, 18.414], [9.262, 9.134, 19.303], [2.19, 4.16, 19.768], [6.636, 7.733, 22.325], [1.072, 3.999, 21.542], [4.932, 7.756, 23.544], [10.152, 3.923, 23.131], [4.594, 6.575, 17.745], [0.344, 10.562, 19.72], [2.54, 2.909, 17.93], [3.086, 0.812, 18.343], [0.79, 9.135, 15.923], [8.204, 1.625, 20.765], [8.081, 6.301, 15.813], [9.228, 9.513, 22.946], [6.548, 1.83, 16.676], [3.693, 5.61, 19.325], [5.98, 1.258, 19.316], [0.502, 2.453, 15.498], [7.695, 8.491, 23.718], [7.981, 6.616, 21.18], [8.844, 5.543, 22.705], [5.361, 2.39, 21.718], [9.624, 1.762, 19.113], [2.385, 2.549, 22.069], [4.564, 5.83, 21.296], [7.445, 4.155, 20.151], [2.0, 5.455, 22.548], [2.649, 0.432, 23.31], [8.153, 9.446, 21.236], [6.056, 4.311, 21.563], [9.711, 5.336, 18.013], [2.936, 9.975, 20.989], [5.013, 4.143, 19.653], [9.927, 7.203, 23.191], [3.844, 9.37, 22.781], [4.162, 9.667, 14.223], [2.967, 9.376, 19.053], [4.301, 4.09, 23.626], [5.162, 0.45, 23.271], [7.689, 3.73, 22.61], [8.419, 2.992, 18.048], [8.905, 2.448, 15.422], [6.371, 3.106, 18.538], [4.561, 2.819, 17.474], [9.056, 2.235, 22.488], [2.507, 7.235, 19.906], [-0.124, 0.785, 23.098], [2.069, 8.536, 17.501], [8.415, 4.277, 16.368], [6.498, 0.55, 21.645], [5.14, 0.53, 17.58], [4.463, 0.542, 15.561], [2.547, 7.783, 23.007], [1.358, 0.653, 21.578], [2.554, 2.996, 12.444], [0.964, 7.26, 21.799], [5.469, 9.204, 21.378], [0.093, 2.328, 20.916], [10.131, 5.384, 21.034], [0.506, 9.229, 21.914], [5.56, 2.184, 13.072], [4.802, 2.857, 15.182], [5.487, 9.483, 12.547], [9.135, 8.921, 11.831], [8.2, 0.557, 15.97], [2.531, 8.881, 14.896], [3.28, 0.515, 12.911], [4.269, 5.1, 14.679], [2.55, 5.158, 17.558], [8.645, 10.753, 18.285], [5.422, 1.168, 11.424], [-0.17, 4.444, 15.535], [3.292, 6.54, 15.756], [6.616, 9.653, 16.711], [0.811, 6.672, 18.087], [0.301, 4.346, 12.16], [9.805, 6.427, 14.532], [7.759, 7.708, 18.847], [6.438, 7.571, 17.149], [2.463, 2.86, 15.921], [1.045, 6.912, 15.79], [6.448, 5.907, 13.954], [5.719, 6.763, 12.059], [0.108, 0.476, 16.068]]}, "notes_on_the_results": {"known_limit": "Where our DFT code holds a lanthanide's 4f shell in the core, it uses pslibrary's PAW files with an added f projector. That projector was set by agreement with VASP, so a repeat in VASP isn't wholly independent. "}, "run_times": ["melt and quench of 2 cells with the learned potential PET-MAD, 64 runs (167 atoms): 2,269 to 6,037 s each on 4 vCPUs (AMD EPYC, Intel Xeon).", "r²SCAN relaxation in our DFT code, 127 runs (167 atoms): 453 to 4,989 s each on 16 vCPUs (AMD EPYC, Intel Xeon).", "HSE06 single point in our DFT code, 4 runs (167 atoms): 740 to 1,771 s each on 16 vCPUs (Intel Xeon).", "r²SCAN relaxation in our DFT code, with no result as it passed its time limit: 21,604 s on 16 vCPUs (Intel Xeon)."]}